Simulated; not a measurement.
{"formula": "CsSbP2S7", "space_group": "C2", "property": "band gap", "method": {"name": "HSE06, without phonons or spin–orbit coupling, but for the values that name the coupling", "program": "dft", "known_error": "In our tests on 150 semiconductors to which it gave 1 to 4 eV, HSE06 missed the measured gap by 0.3 eV on average, and was up to about 1 eV too narrow in ionic ones."}, "notes": ["HSE06's band edges were sought on its k-mesh, at points where the ground state's bands lie at or near their edges, and where its own levels pointed to a narrower gap. So a place that symmetry doesn't fix is usually taken from those bands, and is only rough.", "The change that spin–orbit coupling makes to the gap is from HSE06 made self-consistent with it.", "In our tests on 16 gaps under 4 eV, HSE06 with the coupling was 0.2 eV narrower than measured on average, and it can be 1 eV narrower in an ionic crystal.", "Coordinates of k are in the reciprocal axes of the conventional cell."], "structure": {"cell": {"a": 8.997, "b": 10.093, "c": 6.519, "beta": 98.73}, "sites": [["Cs", "2a", 0, 0, 0], ["Sb", "2b", 0, 0.6209, 0.5], ["P", "4c", 0.1892, 0.2705, 0.5975], ["S", "2b", 0, 0.1431, 0.5], ["S", "4c", 0.1262, 0.4247, 0.7607], ["S", "4c", 0.1766, 0.6532, 0.199], ["S", "4c", 0.2138, 0.8076, 0.6558]], "relaxed_in": "r²SCAN+rVV10", "starting_structure": "a calculated one from the Open Quantum Materials Database"}, "values": {"band_gap_eV": 2.77, "gap_type": "indirect", "valence_top_at": "near k = (0.74, 0, 0.16)", "conduction_bottom_at": "zone-boundary point k = (0.5, 0.5, −0.5)", "least_direct_gap_eV": 2.93, "least_direct_gap_at": "near k = (0.61, 0, 0.35)", "band_gap_with_spin_orbit_eV": 2.7, "least_direct_gap_with_spin_orbit_eV": 2.82}, "ground_state": {"method": "r²SCAN+rVV10", "program": "dft", "energy_above_hull_meV_per_atom": 4, "band_gap_eV": 2.24, "band_gap_with_spin_orbit_eV": 2.19, "magnetic_order": "none"}, "run_times": {"this_property": ["HSE06 single point with band energies, 2 runs (11 atoms): 16 s (18 k-points, bands at 3 k-points) and 35 s (36 k-points, bands at 8 k-points) on 16 vCPUs (Intel Xeon).", "HSE06+SOC single point with band energies (11 atoms, 18 k-points, bands at 3 k-points): 2.3 min on 16 vCPUs (Intel Xeon).", "Together these used 51 vCPU-minutes."]}}